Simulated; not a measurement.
{"material": "amorphous SiO₂/largely crystalline HfO₂ with an oxide layer of 75% Nb and 25% B", "family": "dipole layers between amorphous silica and largely crystalline hafnia", "design": {"dopant": "Nb", "codopant": "B", "share": 25}, "added_cations_1e14_per_cm2": {"B": 1.81, "Nb": 5.44}, "method": "Learned potentials made this structure. NEP89 quenched the two films, and PET-MAD relaxed them, and then, with every mass set to 25 u, melted the middle of the stack at 5000 K, held it at 3200 K for 4.5 ps, cooled it to 1400 K in 9 ps and then to 100 K, and relaxed it. r²SCAN at 500 eV (PAW, Γ point, dipole correction) then relaxed it for up to 12 steps, towards 0.12 eV/Å. Atoms tagged 0 stayed where the potentials put them, and those tagged 2 moved as one body. The undoped stacks' and crystalline oxides' values were calculated beforehand in the DFT code, with the same PAW files. A threshold shift is the vacuum step of a blank, which is the same stack with a layer of HfO₂, less this stack's.", "check_against_measurements": "This method missed its check: for six elements, differences between mean shifts were 0.32 V off, where 0.25 was allowed and predicting no change gives 0.44. That supports a large change's direction, and not its size. The other quantities are unchecked. No measured shift was compared for B. No measured shift was compared for Nb.", "limits": "There is no silicon channel, gate metal or fixed charge, and the layer was put at the interface by hand. The potentials have no explicit long-range electrostatics. PET-MAD's energies favour large dipoles more than r²SCAN's do, so it probably exaggerates differences between layers. The slab's free faces can set its gap. The melt's height is fixed by an assumed volume for each oxide, which the added thickness mostly repeats.", "note": "This is one small glass. Its step scatters from glass to glass by 0.6 to 1.2 V, depending on the layer, so only the mean of many is a prediction. A state's shares are as the DFT code divides it among the atoms, and another division would give other shares.", "zero_of_the_shifts": "The blank only adds HfO₂ to HfO₂, which should shift nothing, yet its vacuum step lies 0.26 ± 0.05 V from that of the stack with no layer, for an unknown cause. So the zero of these shifts is unsure by about that much, and those from the blank were mostly more negative than the measured ones. This layer's mean shift is negative from the blank and positive from the stack with no layer, so the calculation doesn't show which way it moves a threshold.", "threshold_shift_of_all_cells_V": {"mean": -0.247, "standard_error": 0.063, "cells": 122, "mean_from_the_stack_with_no_layer": 0.011}, "r2SCAN": {"vacuum_step_hafnia_less_silica_eV": -1.542, "slab_gap_eV": 3.483, "highest_filled_state_shares": {"Si": 0.0, "O": 0.95, "Hf": 0.05, "Nb": 0.0, "B": 0.0}, "lowest_empty_state_shares": {"Si": 0.0, "O": 0.33, "Hf": 0.07, "Nb": 0.59, "B": 0.0}, "threshold_shift_V": 0.033, "largest_force_left_eV_per_angstrom": 0.097, "dopants": {"B": {"effective_coordination_number": 2.97, "oxygen_bond_angstrom": 1.37, "share_of_its_oxygens_on_Si": 0.33, "share_of_its_oxygens_on_Hf": 0.5}, "Nb": {"effective_coordination_number": 4.82, "oxygen_bond_angstrom": 1.925, "share_of_its_oxygens_on_Si": 0.22, "share_of_its_oxygens_on_Hf": 0.7}}, "Si_O_Si_bridges": 44, "oxygens_on_one_Si": 8, "O_O_bonds": 0}, "structure_from_the_learned_potentials": {"cell_angstrom": [10.5, 10.5, 30.0], "elements": "Si O O O O O O Si O Si O O Si O Si Si O O O O O O O Si O Si Si Si O Si O O Si O Si O O O Si Si O O O O O O Si Si O O O O O O Si Si O O O O O Si Si O O O O Si O Si O Si O Hf Hf O Hf Hf Hf O O Hf Hf O O Hf Hf O Hf O O O O O O O Hf O Hf Hf O O O Hf O O O O O O Hf O O Hf O O O Hf O O O Hf O O O Hf O Hf O O O O O O O Hf Hf O Hf Hf O O O O O O Nb O Nb B O O Nb O O O O B O O O Nb O O Nb O O Nb O O", "tags": "00010101010100010110011010101001110000010110100111100011001011001011111012222121222122121121212221111221221122111111122222211221112121211221211111111111111111111111111111", "positions_angstrom": [[4.192, 7.309, 6.607], [10.113, 2.678, 7.283], [5.676, 0.878, 5.485], [4.368, 4.79, 12.51], [7.445, 2.252, 6.99], [4.076, 7.503, 12.422], [2.158, 2.069, 6.762], [5.213, 8.68, 12.155], [2.629, 6.923, 6.38], [0.48, 1.969, 12.65], [1.363, 6.406, 8.708], [2.33, 5.905, 11.207], [7.486, 5.762, 8.941], [6.693, 7.176, 8.828], [5.198, 10.013, 6.304], [8.495, 0.268, 10.127], [8.448, 8.192, 6.74], [7.729, 5.43, 10.491], [8.969, 7.682, 11.526], [10.499, 6.681, 6.34], [5.989, 3.708, 5.617], [3.339, 2.876, 11.097], [0.899, 8.048, 10.574], [3.377, 1.341, 7.557], [0.387, 8.964, 12.937], [1.363, 6.176, 7.08], [10.096, 9.942, 13.959], [5.959, 2.256, 6.367], [4.987, 10.316, 12.307], [1.162, 3.162, 7.443], [6.44, 9.789, 7.325], [7.881, 2.963, 13.831], [1.128, 6.466, 10.288], [9.799, 10.174, 10.891], [8.837, 1.728, 7.588], [5.156, 6.067, 6.248], [8.263, 9.516, 9.144], [6.666, 4.734, 7.987], [5.213, 7.354, 9.445], [9.074, 4.006, 13.52], [4.788, 8.552, 5.701], [7.0, 0.806, 13.774], [4.724, 6.052, 10.259], [4.737, 2.256, 7.467], [7.306, 0.533, 11.172], [1.644, 3.34, 8.999], [6.424, 5.077, 6.393], [6.223, 0.893, 12.318], [4.029, 2.334, 17.024], [1.46, 2.09, 13.936], [10.15, 3.346, 12.517], [8.926, 6.031, 8.258], [8.643, 1.626, 9.195], [3.774, 10.405, 6.973], [4.295, 3.163, 12.398], [8.915, 6.057, 11.42], [4.245, 7.67, 8.205], [7.83, 5.786, 5.893], [5.408, 8.545, 10.535], [1.404, 4.589, 6.757], [8.618, 5.404, 12.868], [10.238, 8.724, 11.455], [8.938, 6.659, 6.747], [8.978, 0.225, 6.975], [9.914, 0.853, 13.164], [2.813, 1.052, 9.054], [10.333, 5.623, 10.772], [2.237, 2.23, 10.096], [1.138, 1.684, 11.184], [3.87, 6.071, 11.651], [6.36, 8.439, 13.256], [8.029, 9.513, 7.533], [0.271, 9.574, 20.825], [9.481, 1.615, 24.088], [4.233, 9.448, 22.987], [0.734, 8.009, 24.512], [5.982, 1.613, 24.089], [2.418, 5.83, 16.893], [9.481, 6.864, 24.087], [3.883, 1.08, 19.486], [2.483, 8.332, 22.695], [7.731, 9.451, 22.99], [2.482, 6.861, 24.084], [2.14, 7.528, 15.805], [0.728, 5.568, 24.454], [0.732, 4.198, 22.986], [7.613, 3.432, 19.119], [7.727, 5.571, 24.461], [0.571, 3.488, 18.802], [3.606, 9.255, 17.469], [7.733, 2.763, 24.514], [7.281, 4.257, 17.003], [5.982, 3.084, 22.699], [5.675, 2.387, 12.038], [7.733, 8.012, 24.515], [4.231, 8.009, 24.513], [7.73, 4.201, 22.988], [4.231, 6.778, 20.521], [7.837, 8.729, 18.786], [6.179, 0.582, 20.322], [0.882, 7.022, 20.805], [2.482, 3.081, 22.694], [4.23, 2.76, 24.513], [4.749, 0.368, 17.237], [7.727, 0.322, 24.463], [9.47, 0.362, 22.503], [2.117, 6.935, 18.645], [5.828, 4.625, 18.984], [0.734, 2.76, 24.512], [2.477, 0.357, 22.502], [2.562, 5.721, 20.377], [4.536, 9.835, 20.876], [6.417, 7.13, 18.446], [4.285, 3.179, 18.981], [3.07, 0.382, 15.667], [2.562, 4.295, 18.645], [1.088, 2.098, 16.947], [0.732, 9.448, 22.986], [9.48, 8.336, 22.699], [5.977, 0.36, 22.503], [0.728, 0.318, 24.456], [4.232, 4.198, 22.986], [2.478, 5.607, 22.501], [7.74, 7.199, 20.519], [8.546, 1.35, 15.526], [5.982, 6.861, 24.088], [5.976, 5.61, 22.501], [6.052, 6.085, 20.437], [2.471, 4.231, 15.628], [7.886, 1.912, 20.475], [4.232, 0.318, 24.458], [2.511, 9.573, 19.781], [5.983, 8.334, 22.699], [4.018, 4.096, 20.801], [9.469, 5.611, 22.502], [9.938, 0.923, 16.913], [9.532, 0.677, 20.438], [9.481, 3.085, 22.699], [2.482, 1.612, 24.086], [9.483, 6.144, 20.464], [4.231, 5.567, 24.457], [7.668, 4.584, 20.845], [7.726, 9.801, 20.72], [0.718, 4.491, 20.651], [9.075, 0.023, 18.557], [6.044, 2.093, 18.814], [1.016, 8.455, 19.452], [9.728, 4.338, 14.959], [7.01, 8.921, 15.09], [3.549, 10.348, 20.09], [9.701, 7.754, 19.019], [6.131, 10.006, 18.618], [9.216, 4.812, 16.697], [0.466, 1.848, 19.848], [8.704, 9.221, 14.264], [9.262, 4.838, 18.926], [7.876, 8.924, 16.778], [7.854, 1.705, 14.398], [0.862, 9.536, 17.708], [6.251, 7.155, 15.559], [3.931, 2.636, 13.906], [2.132, 9.326, 16.334], [4.433, 5.63, 16.925], [9.246, 2.743, 17.837], [6.249, 5.978, 16.989], [0.546, 5.037, 17.226], [0.404, 10.197, 15.352], [2.68, 2.441, 15.368], [8.494, 6.411, 16.628], [5.757, 10.162, 15.731]]}, "structure_after_r2SCAN": {"cell_angstrom": [10.5, 10.5, 30.0], "elements": "Si O O O O O O Si O Si O O Si O Si Si O O O O O O O Si O Si Si Si O Si O O Si O Si O O O Si Si O O O O O O Si Si O O O O O O Si Si O O O O O Si Si O O O O Si O Si O Si O Hf Hf O Hf Hf Hf O O Hf Hf O O Hf Hf O Hf O O O O O O O Hf O Hf Hf O O O Hf O O O O O O Hf O O Hf O O O Hf O O O Hf O O O Hf O Hf O O O O O O O Hf Hf O Hf Hf O O O O O O Nb O Nb B O O Nb O O O O B O O O Nb O O Nb O O Nb O O", "tags": "00010101010100010110011010101001110000010110100111100011001011001011111012222121222122121121212221111221221122111111122222211221112121211221211111111111111111111111111111", "positions_angstrom": [[4.192, 7.309, 6.607], [10.113, 2.678, 7.283], [5.676, 0.878, 5.485], [4.336, 4.835, 12.507], [7.445, 2.252, 6.99], [4.052, 7.553, 12.4], [2.158, 2.069, 6.762], [5.156, 8.745, 12.091], [2.629, 6.923, 6.38], [0.384, 2.04, 12.542], [1.363, 6.406, 8.708], [2.309, 5.958, 11.205], [7.486, 5.762, 8.941], [6.693, 7.176, 8.828], [5.198, 10.013, 6.304], [8.455, 0.279, 10.115], [8.448, 8.192, 6.74], [7.722, 5.434, 10.49], [8.944, 7.722, 11.512], [10.499, 6.681, 6.34], [5.989, 3.708, 5.617], [3.292, 2.91, 11.087], [0.864, 8.087, 10.537], [3.377, 1.341, 7.557], [0.373, 9.036, 12.9], [1.363, 6.176, 7.08], [10.042, 10.027, 13.877], [5.959, 2.256, 6.367], [4.88, 10.374, 12.237], [1.162, 3.162, 7.443], [6.44, 9.789, 7.325], [7.758, 3.003, 13.727], [1.106, 6.502, 10.281], [9.759, 10.209, 10.884], [8.837, 1.728, 7.588], [5.156, 6.067, 6.248], [8.263, 9.516, 9.144], [6.666, 4.734, 7.987], [5.213, 7.354, 9.445], [8.981, 4.014, 13.418], [4.788, 8.552, 5.701], [6.942, 0.809, 13.686], [4.725, 6.068, 10.272], [4.737, 2.256, 7.467], [7.222, 0.545, 11.105], [1.644, 3.34, 8.999], [6.424, 5.077, 6.393], [6.138, 0.924, 12.235], [3.901, 2.549, 16.88], [1.348, 2.272, 13.816], [9.986, 3.367, 12.34], [8.926, 6.031, 8.258], [8.643, 1.626, 9.195], [3.774, 10.405, 6.973], [4.253, 3.211, 12.374], [8.891, 6.101, 11.411], [4.245, 7.67, 8.205], [7.83, 5.786, 5.893], [5.368, 8.586, 10.485], [1.404, 4.589, 6.757], [8.574, 5.467, 12.865], [10.212, 8.761, 11.429], [8.938, 6.659, 6.747], [8.978, 0.225, 6.975], [9.83, 0.93, 13.084], [2.813, 1.052, 9.054], [10.316, 5.667, 10.783], [2.225, 2.23, 10.078], [1.095, 1.689, 11.126], [3.848, 6.113, 11.646], [6.352, 8.555, 13.138], [8.029, 9.513, 7.533], [0.128, 9.785, 20.645], [9.355, 1.849, 23.905], [4.107, 9.682, 22.804], [0.608, 8.243, 24.328], [5.856, 1.847, 23.906], [2.302, 6.037, 16.706], [9.355, 7.098, 23.904], [3.736, 1.3, 19.326], [2.357, 8.566, 22.512], [7.604, 9.685, 22.807], [2.356, 7.095, 23.901], [2.068, 7.722, 15.628], [0.602, 5.803, 24.271], [0.606, 4.432, 22.802], [7.49, 3.634, 18.92], [7.601, 5.805, 24.278], [0.45, 3.725, 18.626], [3.511, 9.442, 17.365], [7.607, 2.997, 24.331], [7.168, 4.438, 16.838], [5.856, 3.318, 22.516], [5.627, 2.433, 11.997], [7.607, 8.247, 24.332], [4.105, 8.244, 24.33], [7.604, 4.435, 22.805], [4.122, 6.99, 20.316], [7.717, 8.924, 18.652], [6.062, 0.792, 20.156], [0.764, 7.237, 20.641], [2.356, 3.315, 22.51], [4.104, 2.994, 24.33], [4.637, 0.574, 17.105], [7.601, 0.556, 24.28], [9.344, 0.596, 22.32], [1.996, 7.152, 18.473], [5.702, 4.807, 18.802], [0.608, 2.994, 24.329], [2.351, 0.591, 22.319], [2.451, 5.951, 20.195], [4.409, 10.065, 20.712], [6.379, 7.261, 18.264], [4.158, 3.385, 18.808], [2.979, 0.557, 15.548], [2.433, 4.516, 18.479], [1.016, 2.301, 16.767], [0.606, 9.682, 22.803], [9.354, 8.57, 22.516], [5.851, 0.595, 22.32], [0.602, 0.553, 24.273], [4.106, 4.433, 22.803], [2.352, 5.841, 22.318], [7.615, 7.416, 20.371], [8.448, 1.408, 15.426], [5.856, 7.096, 23.904], [5.85, 5.844, 22.318], [5.938, 6.278, 20.245], [2.368, 4.44, 15.448], [7.771, 2.128, 20.276], [4.106, 0.553, 24.275], [2.381, 9.782, 19.65], [5.857, 8.568, 22.516], [3.897, 4.324, 20.629], [9.343, 5.845, 22.319], [9.876, 1.091, 16.798], [9.409, 0.904, 20.268], [9.355, 3.32, 22.516], [2.356, 1.846, 23.903], [9.365, 6.359, 20.277], [4.105, 5.802, 24.274], [7.55, 4.797, 20.65], [7.611, 10.027, 20.57], [0.569, 4.716, 20.461], [8.962, 0.206, 18.407], [5.911, 2.282, 18.636], [0.896, 8.671, 19.285], [9.677, 4.242, 14.858], [6.93, 9.137, 14.963], [3.412, 10.574, 19.939], [9.583, 7.941, 18.843], [6.018, 10.194, 18.479], [9.104, 4.97, 16.495], [0.342, 2.048, 19.616], [8.674, 9.278, 14.19], [9.116, 5.067, 18.711], [7.766, 9.078, 16.66], [7.763, 1.752, 14.299], [0.771, 9.763, 17.569], [6.056, 7.426, 15.441], [3.864, 2.694, 13.864], [2.067, 9.508, 16.199], [4.312, 5.814, 16.774], [9.152, 2.94, 17.649], [6.128, 6.16, 16.782], [0.423, 5.274, 17.042], [0.34, 10.371, 15.249], [2.534, 2.631, 15.275], [8.353, 6.537, 16.214], [5.672, 10.369, 15.638]]}, "run_times": ["melt and quench of 2 cells with the learned potential PET-MAD, 64 runs (170 atoms): 2,084 to 5,626 s each on 4 vCPUs (AMD EPYC, Intel Xeon).", "r²SCAN relaxation, 126 runs (170 atoms): 123 to 1,141 s each on 16 vCPUs (AMD EPYC, Intel Xeon).", "HSE06 single point, 4 runs (170 atoms): 560 to 1,243 s each on 16 vCPUs (Intel Xeon)."]}